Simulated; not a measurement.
{"formula": "Cs3In3(PO4)4", "space_group": "C2/c", "property": "orbital make-up of the electronic states", "method": {"name": "r²SCAN, with Löwdin's projections of the states", "program": "our DFT code", "known_error": "In our tests on 61 crystals, our DFT code and VASP agreed within 0.05 eV on a centre and 1 point on a share nine times in ten, but another choice of orbitals often changes a share by 10 to 60% of itself, and typically moves a centre by 0.1 eV, or by 0.3 for an early metal's d and 0.7 for a metal's p."}, "notes": ["Our DFT code projects the states on free atoms' orbitals, made orthogonal by Löwdin's method, and our own script averages over energy, so counts and shares are approximate.", "A shell's centre is the mean energy of the middle 80% of its filled states, over all its element's atoms, and its marks are the means around their 10% and 90% points. Its count includes its share of the bonds, so a formally empty shell has one too.", "What a shell has below the lowest energy that is counted, as in the 2s bands of N, O and F, is left out, so its count can be short.", "Energies are from the valence-band top, and states are counted down to −12 eV, or −17 for Cs 5p and In 5s. A shell may have gaps between its marks, so its centre is a mean and needn't be a level. Weight in a distant band can pull a mark far out, and the centre too.", "The shares of the highest filled and the lowest empty state are means over any states that are degenerate with them. Those within 0.3 eV can differ, since a flatter band nearby can outweigh that state.", "The empty d shell of Cs isn't projected on, so the other atoms' shares take in part of that weight.", "These states are calculated without spin–orbit coupling, which would split Cs 5p and In 5p.", "The remaining notes are on the crystal's structure and ground state.", "The gap in r²SCAN is typically 20 to 30% too narrow, by our tests."], "caution": "Some of these results are doubtful; see the notes after them.", "structure": {"cell": {"a": 16.485, "b": 10.112, "c": 9.997, "beta": 91.5}, "sites": [["Cs", "4c", 0.25, 0.25, 0], ["Cs", "8f", 0.1134, 0.0561, 0.6855], ["In", "4e", 0, 0.5842, 0.25], ["In", "8f", 0.1465, 0.3187, 0.3312], ["P", "8f", 0.0108, 0.2855, 0.0613], ["P", "8f", 0.1993, 0.4153, 0.6447], ["O", "8f", 0.0293, 0.4174, 0.3857], ["O", "8f", 0.0379, 0.2927, 0.916], ["O", "8f", 0.0598, 0.185, 0.4263], ["O", "8f", 0.085, 0.2488, 0.1485], ["O", "8f", 0.1164, 0.3633, 0.6841], ["O", "8f", 0.208, 0.419, 0.4915], ["O", "8f", 0.2127, 0.4452, 0.2031], ["O", "8f", 0.2337, 0.1738, 0.2939]], "relaxed_in": "r²SCAN", "starting_structure": "a measured one from the Crystallography Open Database"}, "values": {"filled_shells": {"Cs 5p": {"electrons_per_atom": 5.9, "centre_eV": -6.18, "lower_mark_eV": -6.7, "upper_mark_eV": -4.9}, "In 5s": {"electrons_per_atom": 0.5, "centre_eV": -6.14, "lower_mark_eV": -8.4, "upper_mark_eV": -2.9}, "In 5p": {"electrons_per_atom": 0.8, "centre_eV": -4.62, "lower_mark_eV": -7.5, "upper_mark_eV": -1.9}, "P 3p": {"electrons_per_atom": 1.1, "centre_eV": -4.75, "lower_mark_eV": -6.3, "upper_mark_eV": -2.7}, "O 2p": {"electrons_per_atom": 5.0, "centre_eV": -2.51, "lower_mark_eV": -6.1, "upper_mark_eV": -0.4}}, "shares_within_0.3_eV_of_the_valence_band_top_percent": {"O 2p": 98, "the rest": 2}, "shares_within_0.3_eV_of_the_conduction_band_bottom_percent": {"In 5s": 36, "O 2p": 9, "In 5p": 2, "P 3p": 1, "the rest": 51}, "shares_of_the_highest_filled_state_percent": {"O 2p": 98, "the rest": 2}, "shares_of_the_lowest_empty_state_percent": {"In 5s": 34, "O 2p": 7, "In 5p": 2, "P 3p": 1, "the rest": 57}}, "ground_state": {"method": "r²SCAN", "program": "our DFT code", "energy_above_hull_meV_per_atom": 0, "magnetic_order": "none"}, "notes_on_the_results": {"notes": ["The highest energy at which Cs 5p holds most of the states is −5.75 eV, with no empty range between that and the next filled states.", "The rest of the states lies in shells that aren't named, such as most elements' outer s, or in no orbital, as between the atoms. At the conduction-band bottom it is so large that the named shells are a poor description. Most metals' empty p shells aren't projected on, so their neighbours' counts and shares take in part of that weight."]}, "run_times": {"this_property": ["Our DFT code, r²SCAN single point with density of states (52 atoms, 3×3×3 k-mesh, 294-point k-mesh for the density of states): 3.0 min on 16 vCPUs (AMD EPYC)."]}}